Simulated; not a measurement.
{"film": "organosilicate glass (SiCOH) with two methyl groups to three Si", "guest": "Mn", "method": "Plane-wave PAW DFT in our DFT code, at Γ, in fixed periodic cells with one added atom of the guest. Many starts were proposed by a learned potential, and r²SCAN found every structure here, with a cutoff of 330 eV, coarse grids and a held total spin. Energies are single points at those structures, with a free spin and the program's search for lower electronic states, in r²SCAN, r²SCAN+rVV10 and PBEsol at 570 eV, and in HSE06 and DD-PBE0 at 510 eV. (The cutoffs are smooth, and the program's warnings quote their upper ends, 10% higher.) Another method may prefer another site, spin or path than r²SCAN's. DD-PBE0 is PBE0 with 1/ε∞ of exact exchange, here 0.48. A full shell with a wide gap was tested for a magnetic state only in r²SCAN. There is no spin–orbit coupling, and no thermal or zero-point term. A cell's highest filled and lowest empty Kohn–Sham levels are given where they lie at the guest, shifted for its images, which can put them outside the gap.", "cells": "The film is modelled by 5 periodic cells, with no surface, which were chosen from 12 for a low energy and a wide gap. Each was built from chosen groups, with no dangling bond, by Wooten, Winer and Weaire's bond switching on our own rough springs, at a chosen 1.45 g/cm³, so its chemistry is assumed, and a deposited film has more defects. The learned potential PET-MAD-S 1.6 then relaxed each, with or without a brief anneal, and kept whichever of 50 or more local disturbances lowered it, and r²SCAN+rVV10 relaxed it to zero stress. This record uses 4 of them.", "check_against_measurements": "We found no measured energy of solution or charge level to check these against. Ten ions' bonds in silica, two silicate glasses and As₂Se₃ were a mean of 3.7% from those in X-ray absorption, and mostly too long, which missed our mark of 3%. The measured ions have compensating charges nearby, which these lack, and six are in a glass of another composition.", "known_errors": "Cells scatter by a median 0.14 eV, and in 10 trials another seed's first search moved the stablest energy by a mean of 0.15 eV (each about 6% of a typical one), and at worst by 0.65 eV. In cells four times as large, 9 energies at charge +1 moved by a mean of 0.02 eV (about 1%), 16 at +2 by 0.10 eV (2%), and 10 at higher charges by 0.25 eV (5%), and at worst by 0.53 eV. About a tenth of charged sites have a potential that is centred away from the guest, and can be further off. VASP's r²SCAN, at the same structures, differed from 21 energies of solution by a mean of 0.04 eV (1.5%). A search twice as hard found a site over 0.1 eV lower for 16 of 81 charges, and ended that much higher for 3. Real films have rarer and deeper sites, and other defects, than a few small cells do, and their density may differ.", "film_alone": {"atoms_in_a_cell": {"Si": 27, "C": 18, "O": 45, "H": 54}, "density_g_per_cm3": 1.6, "r²SCAN_permittivity_at_Γ_as_a_median_of_three_cells": {"static": 3.08, "optical": 2.09}, "gap_at_Γ_eV": {"r²SCAN": 6.3, "r²SCAN+rVV10": 6.16, "PBEsol": 5.66, "HSE06": 7.13, "DD-PBE0": 9.95}}, "definitions": "An energy of solution is that of moving one atom from its own crystal (Mn started in its antiferromagnetic tetragonal (γ) form, which in r²SCAN and r²SCAN+rVV10 slides to bcc, relaxed in each semilocal method on a dense mesh), or from the vacuum, to the lowest site found in a cell. Any electrons go to or from the middle of that method's gap. A real contact sets another Fermi level, and each eV higher adds the charge × 1 eV, so a negative energy needn't mean that the metal dissolves. A charge is the whole cell's, and needn't be the guest's oxidation state. Its images are corrected by Kumagai and Oba's scheme. Charges from 0 to +2 were tried. A learned potential relaxed over 100 starts in a cell, in its voids and its bonds, and at each charge r²SCAN relaxed the lowest few and some others. The guest replaces no atom, so a slow reaction with the film could end lower. A charge has values only if r²SCAN leaves no loose electron, hole or spin in the film in at least half of the cells, though the film's own bonds may take up or give a pair of electrons. A level under 0 or over the gap lies in a band. Two of the film's atoms count as bonded up to 0.33 Å over their covalent radii's sum, unless both are Si, Ge, B or P and they share two or more N, O or C neighbours. A bond is listed as broken or made only if their distance also changes by over 0.5 Å, and a metal's contacts with metals, Si or Ge aren't listed.", "stablest_charge_at_mid-gap": {"r²SCAN": "0", "r²SCAN+rVV10": "+1", "PBEsol": "0", "HSE06": "+2", "DD-PBE0": "+2"}, "its_mean_energy_of_solution_eV": {"from_its_crystal": {"r²SCAN": 2.21, "r²SCAN+rVV10": 2.15, "PBEsol": 3.4}, "from_the_free_atom": {"r²SCAN": -1.02, "r²SCAN+rVV10": -1.31, "PBEsol": -1.15, "HSE06": -0.76, "DD-PBE0": -1.52}}, "references'_moments_μB": {"the_free_atom": 5.0, "an_atom_of_its_crystal": {"r²SCAN": 3.7, "r²SCAN+rVV10": 3.7, "PBEsol": 0.9}}, "mean_charge_levels_over_the_valence_edge_eV": {"r²SCAN": {"+2/+1": 2.84, "+1/0": 3.09}, "r²SCAN+rVV10": {"+2/+1": 2.85, "+1/0": 3.11}, "PBEsol": {"+2/+1": 2.66, "+1/0": 2.72}, "HSE06": {"+2/+1": 3.68, "+1/0": 3.72}, "DD-PBE0": {"+2/0": 5.51}}, "methods_agree_on": {"the_stablest_charge": false, "the_sign_from_its_crystal": true, "the_sign_from_the_free_atom": true}, "by_charge": {"0": {"mean_from_its_crystal_eV": {"r²SCAN": 2.21, "r²SCAN+rVV10": 2.18, "PBEsol": 3.4}, "mean_from_the_free_atom_eV": {"r²SCAN": -1.02, "r²SCAN+rVV10": -1.28, "PBEsol": -1.15, "HSE06": -0.49, "DD-PBE0": -0.45}, "r²SCAN_lowest_sites": {"cell 1": {"from_its_crystal_eV": 2.2, "film's_bonds_changed": {"broken": {"C–H": 1}}, "neighbours_Å": "H 1.69, C 2.14, O 2.29, O 2.36", "guest's_Bader_charge_e": 1.19, "cell's_moment_μB": 5.0, "guest's_Hirshfeld_moment_μB": 4.66, "highest_filled_level": {"over_the_film's_valence_edge_eV": 2.79, "share_on_the_guest": 0.3}, "lowest_empty_level": {"over_the_film's_valence_edge_eV": 6.02, "share_on_the_guest": 0.63}, "atoms_within_3.6_Å_of_the_guest_xyz": "H 0.05 -1.48 0.80; C -1.51 1.46 -0.39; O 0.34 1.64 1.56; O 2.00 -0.15 -1.25; H -1.30 2.10 -1.25; H -2.51 1.06 -0.49; Si -1.19 2.25 1.20; O 1.56 2.35 -1.73; Si 2.00 0.97 -2.47; Si 2.98 -1.35 -0.62; H 1.22 -3.06 -0.51; H -2.81 -1.84 0.04; H 0.00 -2.24 -2.52; H -0.23 0.40 -3.35; O 3.17 -1.02 0.96; Si 1.36 1.63 2.84"}, "cell 2": {"from_its_crystal_eV": 2.14, "film's_bonds_changed": {"broken": {"C–H": 1}}, "neighbours_Å": "H 1.69, C 2.11, O 2.39, O 2.45", "guest's_Bader_charge_e": 1.2, "cell's_moment_μB": 5.0, "guest's_Hirshfeld_moment_μB": 4.71, "highest_filled_level": {"over_the_film's_valence_edge_eV": 2.6, "share_on_the_guest": 0.28}, "lowest_empty_level": {"over_the_film's_valence_edge_eV": 5.81, "share_on_the_guest": 0.78}, "atoms_within_3.6_Å_of_the_guest_xyz": "H -0.75 -1.07 -1.07; C 0.52 0.22 2.03; O 1.37 1.18 -1.56; O -0.54 2.34 -0.48; H -0.40 0.51 2.54; H 0.85 -0.74 2.44; Si 0.72 2.67 -1.45; Si 1.82 1.43 2.23; O -2.25 2.04 1.43; Si -2.10 2.63 -0.07; Si 2.38 0.32 -2.55; O 3.14 0.95 1.39; H -3.12 -0.93 1.48"}, "cell 3": {"from_its_crystal_eV": 2.24, "film's_bonds_changed": {"broken": {"C–H": 1}}, "neighbours_Å": "H 1.68, C 2.11, O 2.37, O 2.62", "guest's_Bader_charge_e": 1.2, "cell's_moment_μB": 5.0, "guest's_Hirshfeld_moment_μB": 4.73, "highest_filled_level": {"over_the_film's_valence_edge_eV": 2.46, "share_on_the_guest": 0.27}, "lowest_empty_level": {"over_the_film's_valence_edge_eV": 5.94, "share_on_the_guest": 0.68}, "atoms_within_3.6_Å_of_the_guest_xyz": "H 0.91 1.41 0.09; C 0.12 -2.06 -0.44; O -1.71 -0.03 1.65; H 0.74 -2.12 -1.34; O -2.50 0.33 -0.73; H 0.69 -2.53 0.37; O 0.41 -0.52 2.94; Si -3.06 0.37 0.80; O -1.37 -0.28 -2.95; H -0.77 3.20 0.17; Si -1.18 -0.78 3.00; Si -1.40 -3.01 -0.72; Si -2.67 -0.64 -2.04"}, "cell 4": {"from_its_crystal_eV": 2.24, "film's_bonds_changed": {"broken": {"C–H": 1}}, "neighbours_Å": "H 1.68, C 2.13, O 2.36, O 2.53", "guest's_Bader_charge_e": 1.22, "cell's_moment_μB": 5.0, "guest's_Hirshfeld_moment_μB": 4.73, "highest_filled_level": {"over_the_film's_valence_edge_eV": 2.39, "share_on_the_guest": 0.4}, "lowest_empty_level": {"over_the_film's_valence_edge_eV": 5.9, "share_on_the_guest": 0.72}, "atoms_within_3.6_Å_of_the_guest_xyz": "H 1.56 -0.26 0.57; C -2.01 0.69 -0.03; O 0.62 -0.48 -2.23; O -0.66 -2.26 -0.93; H -2.25 0.95 -1.07; H -2.68 -0.12 0.28; Si -0.13 -1.93 -2.44; O -0.69 2.74 1.43; O 1.13 2.95 -0.47; Si -2.18 2.12 1.06; O -0.39 -2.80 1.61; Si -1.20 -3.21 0.26; Si 2.06 0.10 -2.82"}}}, "+1": {"mean_from_its_crystal_eV": {"r²SCAN": 2.27, "r²SCAN+rVV10": 2.15, "PBEsol": 3.51}, "mean_from_the_free_atom_eV": {"r²SCAN": -0.96, "r²SCAN+rVV10": -1.31, "PBEsol": -1.04, "HSE06": -0.65, "DD-PBE0": -0.94}, "r²SCAN_lowest_sites": {"cell 1": {"from_its_crystal_eV": 2.16, "charge_correction_in_that_eV": 0.5, "film's_bonds_changed": {"broken": {"C–H": 1}}, "neighbours_Å": "H 1.57, C 2.01, O 2.22, O 2.31, O 2.33, O 2.46", "guest's_Bader_charge_e": 1.39, "cell's_moment_μB": 4.0, "guest's_Hirshfeld_moment_μB": 3.97, "highest_filled_level": {"over_the_film's_valence_edge_eV": 0.27, "share_on_the_guest": 0.53}, "lowest_empty_level": {"over_the_film's_valence_edge_eV": 3.55, "share_on_the_guest": 0.33}, "atoms_within_3.6_Å_of_the_guest_xyz": "H 1.21 0.90 -0.44; C -0.87 1.11 -1.43; O -1.11 0.42 1.88; O 1.23 -0.32 1.93; O 0.52 -2.09 -0.90; H -1.91 0.74 -1.38; O -1.79 -1.69 -0.03; H -0.44 0.70 -2.35; Si 0.04 0.08 3.03; Si -0.81 -2.96 -0.44; H 3.05 -0.30 -1.41; H 1.95 -0.32 -2.78; Si -0.86 2.95 -1.54; Si -2.70 0.83 2.04; Si 1.96 -2.49 -1.66"}, "cell 2": {"from_its_crystal_eV": 2.3, "charge_correction_in_that_eV": 0.51, "film's_bonds_changed": "none", "neighbours_Å": "O 2.25, O 2.26, O 2.41", "guest's_Bader_charge_e": 0.93, "cell's_moment_μB": 6.0, "guest's_Hirshfeld_moment_μB": 5.44, "highest_filled_level": {"over_the_film's_valence_edge_eV": 2.14, "share_on_the_guest": 0.58}, "lowest_empty_level": {"over_the_film's_valence_edge_eV": 3.76, "share_on_the_guest": 0.9}, "atoms_within_3.6_Å_of_the_guest_xyz": "O 1.59 -1.51 -0.47; O -1.81 -1.19 0.65; O -0.13 -0.47 2.36; H 2.40 1.06 1.16; Si -1.76 -0.78 2.26; H 2.87 1.16 -0.54; C 3.11 0.69 0.41; Si 1.22 -2.42 -1.82; Si 3.05 -1.15 0.26; O -1.44 -0.82 -2.85; O -0.17 -3.12 -1.46; H -1.89 2.93 0.15; O 1.06 -1.40 -3.04; O -0.57 2.38 -2.57; H -2.35 1.61 2.12; H 0.70 3.53 -0.16"}, "cell 3": {"from_its_crystal_eV": 2.32, "charge_correction_in_that_eV": 0.51, "film's_bonds_changed": "none", "neighbours_Å": "O 2.31, O 2.33, O 2.36", "guest's_Bader_charge_e": 0.91, "cell's_moment_μB": 6.0, "guest's_Hirshfeld_moment_μB": 5.52, "highest_filled_level": {"over_the_film's_valence_edge_eV": 1.9, "share_on_the_guest": 0.62}, "lowest_empty_level": {"over_the_film's_valence_edge_eV": 3.65, "share_on_the_guest": 0.91}, "atoms_within_3.6_Å_of_the_guest_xyz": "O -0.97 -1.37 -1.59; O -2.12 -0.80 0.53; O -0.50 1.78 -1.47; H -0.16 2.34 1.69; O 1.67 0.81 -2.39; H 0.55 -2.65 1.39; Si -2.31 -1.85 -0.74; Si 0.25 1.39 -2.89; Si -0.25 3.22 -0.63; C -0.80 3.00 1.11; H -1.82 2.62 1.16; H 1.07 -3.30 -0.17; Si -2.72 -0.77 2.09; Si -0.55 -1.38 -3.19; O -1.46 -1.13 3.02"}, "cell 4": {"from_its_crystal_eV": 2.28, "charge_correction_in_that_eV": 0.51, "film's_bonds_changed": "none", "neighbours_Å": "O 2.24, O 2.32, O 2.49, O 2.50", "guest's_Bader_charge_e": 0.93, "cell's_moment_μB": 6.0, "guest's_Hirshfeld_moment_μB": 5.4, "highest_filled_level": {"over_the_film's_valence_edge_eV": 2.38, "share_on_the_guest": 0.58}, "lowest_empty_level": {"over_the_film's_valence_edge_eV": 3.96, "share_on_the_guest": 0.91}, "atoms_within_3.6_Å_of_the_guest_xyz": "O 0.26 0.19 2.22; O -1.53 -1.74 0.24; O 0.79 -2.31 -0.47; O 2.45 -0.50 0.11; O -2.78 0.35 1.14; Si -0.74 -2.86 -0.70; O 2.25 2.04 -0.35; Si 2.32 -1.86 -0.80; O 0.52 2.77 1.48; Si -0.02 1.81 2.64; H -0.60 2.83 -1.39; Si -2.99 -1.23 0.83; Si 3.33 0.91 0.06; Si 1.28 3.27 0.12; Si 0.36 -1.04 3.36"}}}, "+2": {"mean_from_its_crystal_eV": {"r²SCAN": 2.57, "r²SCAN+rVV10": 2.37, "PBEsol": 3.67}, "mean_from_the_free_atom_eV": {"r²SCAN": -0.65, "r²SCAN+rVV10": -1.08, "PBEsol": -0.88, "HSE06": -0.76, "DD-PBE0": -1.52}, "r²SCAN_lowest_sites": {"cell 1": {"from_its_crystal_eV": 2.62, "charge_correction_in_that_eV": 2.07, "film's_bonds_changed": "none", "neighbours_Å": "O 2.08, O 2.10, O 2.17, O 2.21, H 2.26", "guest's_Bader_charge_e": 1.55, "cell's_moment_μB": 5.0, "guest's_Hirshfeld_moment_μB": 4.62, "highest_filled_level": {"over_the_film's_valence_edge_eV": -1.81, "share_on_the_guest": 0.49}, "lowest_empty_level": {"over_the_film's_valence_edge_eV": 2.02, "share_on_the_guest": 0.86}, "atoms_within_3.6_Å_of_the_guest_xyz": "O -0.55 0.39 -1.97; O 0.46 -0.82 1.88; O -1.83 -0.21 1.15; O 0.24 -1.81 -1.24; H 0.19 2.21 0.44; H 1.80 1.83 -0.35; C 1.29 2.29 0.51; Si -1.03 -0.52 2.58; H 1.66 1.86 1.44; Si -0.07 -1.06 -2.69; Si 1.64 -2.03 1.80; O 2.80 -1.31 0.93; Si -0.94 1.88 -2.60; O 0.94 -3.17 0.88; Si 0.80 -3.34 -0.73; O -0.97 0.89 3.32; Si -3.46 0.18 0.87; O -1.99 2.54 -1.58"}, "cell 2": {"from_its_crystal_eV": 2.31, "charge_correction_in_that_eV": 2.06, "film's_bonds_changed": "none", "neighbours_Å": "O 2.17, O 2.23, O 2.29, O 2.31, O 2.33, O 2.35, O 2.40", "guest's_Bader_charge_e": 1.58, "cell's_moment_μB": 5.0, "guest's_Hirshfeld_moment_μB": 4.6, "lowest_empty_level": {"over_the_film's_valence_edge_eV": 2.53, "share_on_the_guest": 0.87}, "atoms_within_3.6_Å_of_the_guest_xyz": "O -1.99 0.81 -0.30; O 1.30 1.05 -1.48; O -0.33 -0.63 -2.18; O 0.61 -2.18 0.45; O -0.46 1.79 1.41; O 2.18 0.45 0.76; O -0.92 -0.99 1.98; Si -2.09 1.72 1.10; Si 0.36 -2.03 2.08; Si 0.95 0.16 -2.82; Si 2.66 1.35 -0.56; O 1.61 -1.19 2.68; Si 2.37 0.21 2.39; Si -1.47 -1.83 -2.45; Si 0.45 -3.35 -0.75; O -0.98 -3.03 -1.46; Si -3.32 0.17 -1.12; O -2.83 -1.17 -1.86"}, "cell 3": {"from_its_crystal_eV": 2.88, "charge_correction_in_that_eV": 2.02, "film's_bonds_changed": "none", "neighbours_Å": "O 2.14, O 2.19, O 2.23, O 2.31, O 2.37", "guest's_Bader_charge_e": 1.57, "cell's_moment_μB": 5.0, "guest's_Hirshfeld_moment_μB": 4.66, "lowest_empty_level": {"over_the_film's_valence_edge_eV": 1.99, "share_on_the_guest": 0.89}, "atoms_within_3.6_Å_of_the_guest_xyz": "O -0.81 0.51 -1.92; O 0.80 2.04 0.14; O -0.04 -1.70 1.44; O -1.95 0.51 1.12; O 1.26 -0.81 -1.83; O -2.21 -1.79 0.04; Si 0.65 0.43 -2.76; Si -1.19 -2.77 0.82; Si -3.08 -0.43 0.32; Si -1.57 1.16 2.62; O -0.50 0.12 3.25; O 1.47 1.75 -2.37; Si 0.77 2.75 1.68; Si 0.14 -1.35 3.10; O -0.74 2.50 2.24; Si 1.38 2.91 -1.23; Si -2.41 0.76 -2.39; O -3.30 0.27 -1.12; H 2.04 0.92 2.73"}, "cell 4": {"from_its_crystal_eV": 2.49, "charge_correction_in_that_eV": 1.96, "film's_bonds_changed": "none", "neighbours_Å": "O 2.10, O 2.19, O 2.24, O 2.31, O 2.36, O 2.46", "guest's_Bader_charge_e": 1.57, "cell's_moment_μB": 5.0, "guest's_Hirshfeld_moment_μB": 4.62, "lowest_empty_level": {"over_the_film's_valence_edge_eV": 2.2, "share_on_the_guest": 0.88}, "atoms_within_3.6_Å_of_the_guest_xyz": "O -0.12 1.01 1.84; O 1.68 -0.53 -1.30; O -1.03 -1.89 -0.61; O -1.25 1.04 -1.64; O 1.46 -1.63 0.90; O -1.84 -0.75 1.44; O 0.83 2.48 -1.25; Si -1.70 0.63 2.33; Si -1.72 -2.28 0.86; Si 2.58 -1.50 -0.29; Si -0.07 1.89 -2.47; H 2.52 1.76 0.60; Si 1.26 -0.71 -2.91; Si -1.28 -2.22 -2.23; Si 1.07 1.93 2.62; O 0.68 0.75 -3.31; O 0.12 -1.84 -2.96; Si -2.66 0.42 -2.30; Si 0.96 -2.72 2.07; O -0.57 -3.10 1.65; H -2.75 2.17 0.73; C 2.64 1.76 1.68"}}}}, "doubts": ["The cells are too small for a higher charge, which may be stabler.", "Some of these results are doubtful; see the notes after them."], "notes_on_the_results": {"doubts": ["No lower charge than the stablest was tried.", "At charge +1, the cells' sites rank quite differently in PBEsol and DD-PBE0 than in r²SCAN, so the mean there is probably too high, and its levels unsure."]}, "run_times": ["the guest's starting places, by geometry alone, 4 runs: 12 to 18 s each on 4 vCPUs (AMD EPYC 9755).", "relaxations with a learned potential, and not DFT, 24 runs (145 atoms): 4 to 40 s each on one shared H100.", "relaxations at each charge, in r²SCAN at the searches' cutoff, in our DFT code, 4 runs (145 atoms): 208 to 249 s each on one H100.", "single points in r²SCAN, then r²SCAN+rVV10, then PBEsol, with the search for lower states, in our DFT code, 16 runs (144 to 145 atoms): 49 to 342 s each on 8 vCPUs (AMD EPYC, AMD EPYC 9755).", "single points in HSE06, then DD-PBE0, with the search for lower states, in our DFT code, 4 runs (144 atoms): 18 to 22 s each on one H200.", "relaxations at each charge, in r²SCAN at the searches' cutoff, in our DFT code, 2 runs (145 atoms): 813 to 1,001 s each on 4 vCPUs (AMD EPYC 9755).", "single points in HSE06, then DD-PBE0, with the search for lower states, in our DFT code, 12 runs (145 atoms): 29 to 39 s each on one H100.", "relaxations of the film with the guest taken out, in r²SCAN at the searches' cutoff, in our DFT code, 4 runs (144 atoms): 267 to 353 s each on 4 vCPUs (AMD EPYC 9755).", "single points in r²SCAN, with the search for lower states, in our DFT code (144 atoms): 97 s on 8 vCPUs (AMD EPYC 9755).", "the free atom in r²SCAN, in our DFT code (1 atoms): 28 s on 8 vCPUs (AMD EPYC).", "the free atom in r²SCAN+rVV10, in our DFT code (1 atoms): 37 s on 8 vCPUs (AMD EPYC).", "the free atom in PBEsol, in our DFT code (1 atoms): 21 s on 8 vCPUs (AMD EPYC).", "the free atom in HSE06, in our DFT code (1 atoms): 31 s on 8 vCPUs (AMD EPYC).", "the free atom in DD-PBE0, in our DFT code (1 atoms): 67 s on 8 vCPUs (AMD EPYC 9755).", "the guest's own crystal, relaxed in r²SCAN, in our DFT code (2 atoms): 22 s on 8 vCPUs (AMD EPYC).", "the guest's own crystal, relaxed in r²SCAN+rVV10, in our DFT code (2 atoms): 30 s on 8 vCPUs (AMD EPYC).", "the guest's own crystal, relaxed in PBEsol, in our DFT code (2 atoms): 14 s on 8 vCPUs (AMD EPYC)."]}